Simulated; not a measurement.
{"material": "amorphous Al₀.₅Y₀.₅O₁.₂₉N₀.₁₄ on Ge", "family": "amorphous insulators on silicon, germanium and other cubic channels", "design": {"channel": "Ge", "host": "Al", "guest": "Y", "share": 0.5, "nitrogen": 0.1}, "what": "one periodic stack of amorphous Al₀.₅Y₀.₅O₁.₂₉N₀.₁₄ and Ge(001), with two interfaces", "formula": "Al28Y28Ge88N10O85", "method": "A stack is periodic, with two abrupt interfaces on Ge(001), and has no native oxide, interlayer, hydrogen or fixed charge. The insulator has just enough extra anions to take the electrons of the faces' cut bonds. The insulator was melted and quenched between the faces by the learned potential PET-MAD, with every mass set to 25 u, under restraints that keep the channel whole, its back bonds free of anions, the anions apart and the film unpolarised. Then r²SCAN relaxed it for up to about eight steps at one k-point, with the channel's inner planes held, and lined up the two sides by the potentials at their atoms. The insulator's edges are medians over 6 cells of the glass alone, which PET-MAD quenched and r²SCAN relaxed. They are from PBE0 with 1/ε∞ of exact exchange, in one snapshot of PET-MAD's zero-point and 300 K vibrations. The channel's edges are HSE06's at r²SCAN's lattice, with the valence edge raised as spin–orbit coupling raises r²SCAN's. The code is our DFT code, but for the channel's lattice and spin–orbit shift and the glass's ε∞, which are VASP's.", "check_against_measurements": {"summary": "This method failed its check, against internal photoemission from one group on 12 channels and photoemission from seven groups on silicon. Between channels, a change in the insulator's conduction edge over the channel's valence edge was 0.68 eV off (root mean square), where 0.5 was allowed and predicting no change gives 0.70. A change of insulator was 0.69 eV off for electrons, against 0.64, and 0.87 for holes, against 0.92. Without silica, both were about twice as far off as predicting no change. Against internal photoemission, the conduction edges of insulators other than silica lay 0.5 eV too low on silicon, on average, and 0.5 eV too high on germanium. Barriers for holes were 0.7 eV too high on average, and Al₂O₃'s and HfO₂'s on silicon 0.9 to 2.3 eV too high. Nine of the alloy channels weren't compared, SiGe among them. The channel's gap, which the barrier for electrons subtracts, is unchecked, as are the density, the permittivity and the bonds.", "properties": {}}, "caveats": ["The potential feels no long-range field, and it sets where the ions near the interface end up, and so the interface's dipole. Melting eight pairs again in r²SCAN moved their mean barriers by up to 0.7 eV, and the standard errors leave that out.", "A stack has a gap if r²SCAN gives it over 0.3 eV at its one k-point. The others are averaged in, and the mean is unsound if they are the majority.", "By our own rule, a cell is partly crystallised if its cations' strongest Bragg peak is over half a perfect crystal's. Glassy ones have 0.15 to 0.4 of it, and some lie between.", "The hybrid's gaps of these glasses can miss those of real films by about 2 eV either way. Silica's is 9.9 eV against a measured 8.9 (Afanas'ev and Stesmans, 2000)."], "against_photoemission": "This very pair wasn't compared. In the check's Al₂O₃ on Ge, the insulator's conduction edge over the channel's valence edge is 0.58 eV above one group's measured value, and the barrier for holes is 0.48 eV above what follows from that group's gap of the insulator. Nitrogen moves the valence edge, and this design may miss by another amount.", "this_stack": {"electron_barrier_ev": 2.522, "hole_barrier_ev": 2.342, "r2scan_gap_at_one_k_point_ev": 0.295}, "mean_of_all_stacks": {"electron_barrier_ev": 2.642, "hole_barrier_ev": 2.221, "percent_with_a_gap": 60.0}, "partly_crystallised": false, "strongest_bragg_peak_of_the_cations": 0.148, "mean_atom_of_the_channel_faces": {"bonds_to_insulator_anions": 1.875, "bonds_to_insulator_cations": 0.0, "bonds_along_the_face": 0.125, "share_with_under_four_bonds": 0.0}, "largest_force_left_ev_angstrom": 0.197, "quench_ps": 13.8, "structure_from_learned_potential": {"lattice_angstrom": [[11.361, 0.0, 0.0], [0.0, 11.361, 0.0], [0.0, 0.0, 32.535]], "sites_fractional": [["Ge", 0.9681, 0.9671, 0.427], ["Ge", 0.2635, 0.2603, 0.4359], ["Ge", 0.029, 0.5267, 0.4383], ["Ge", 0.2317, 0.7551, 0.4392], ["Ge", 0.5296, 0.0291, 0.4436], ["Ge", 0.7337, 0.247, 0.429], ["Ge", 0.4745, 0.4792, 0.4356], ["Ge", 0.813, 0.8005, 0.4345], ["Ge", 0.1286, 0.3791, 0.3932], ["Ge", 0.3818, 0.1182, 0.3949], ["Ge", 0.1225, 0.8699, 0.3882], ["Ge", 0.3649, 0.6289, 0.3957], ["Ge", 0.6127, 0.3769, 0.3888], ["Ge", 0.8713, 0.1258, 0.3896], ["Ge", 0.6301, 0.8776, 0.3988], ["Ge", 0.8789, 0.6277, 0.3935], ["Ge", 0.0018, 0.2526, 0.35], ["Ge", 0.2513, 0.0014, 0.3501], ["Ge", 0.9992, 0.7452, 0.3468], ["Ge", 0.2521, 0.5024, 0.3491], ["Ge", 0.4943, 0.246, 0.348], ["Ge", 0.7453, 0.9978, 0.3489], ["Ge", 0.5011, 0.7505, 0.3534], ["Ge", 0.7487, 0.5024, 0.3504], ["Ge", 0.125, 0.125, 0.3055], ["Ge", 0.375, 0.375, 0.3055], ["Ge", 0.125, 0.625, 0.3055], ["Ge", 0.375, 0.875, 0.3055], ["Ge", 0.625, 0.125, 0.3055], ["Ge", 0.875, 0.375, 0.3055], ["Ge", 0.625, 0.625, 0.3055], ["Ge", 0.875, 0.875, 0.3055], ["Ge", 0.0, 0.0, 0.2619], ["Ge", 0.25, 0.25, 0.2619], ["Ge", 0.0, 0.5, 0.2619], ["Ge", 0.25, 0.75, 0.2619], ["Ge", 0.5, 0.0, 0.2619], ["Ge", 0.75, 0.25, 0.2619], ["Ge", 0.5, 0.5, 0.2619], ["Ge", 0.75, 0.75, 0.2619], ["Ge", 0.125, 0.375, 0.2182], ["Ge", 0.375, 0.125, 0.2182], ["Ge", 0.125, 0.875, 0.2182], ["Ge", 0.375, 0.625, 0.2182], ["Ge", 0.625, 0.375, 0.2182], ["Ge", 0.875, 0.125, 0.2182], ["Ge", 0.625, 0.875, 0.2182], ["Ge", 0.875, 0.625, 0.2182], ["Ge", 0.0, 0.25, 0.1746], ["Ge", 0.25, 0.0, 0.1746], ["Ge", 0.0, 0.75, 0.1746], ["Ge", 0.25, 0.5, 0.1746], ["Ge", 0.5, 0.25, 0.1746], ["Ge", 0.75, 0.0, 0.1746], ["Ge", 0.5, 0.75, 0.1746], ["Ge", 0.75, 0.5, 0.1746], ["Ge", 0.125, 0.125, 0.1309], ["Ge", 0.375, 0.375, 0.1309], ["Ge", 0.125, 0.625, 0.1309], ["Ge", 0.375, 0.875, 0.1309], ["Ge", 0.625, 0.125, 0.1309], ["Ge", 0.875, 0.375, 0.1309], ["Ge", 0.625, 0.625, 0.1309], ["Ge", 0.875, 0.875, 0.1309], ["Ge", 0.0036, 0.0007, 0.0865], ["Ge", 0.2515, 0.2471, 0.0858], ["Ge", 0.0009, 0.5042, 0.0839], ["Ge", 0.2547, 0.7453, 0.0862], ["Ge", 0.5084, 0.9959, 0.0843], ["Ge", 0.7573, 0.244, 0.0873], ["Ge", 0.5036, 0.5005, 0.087], ["Ge", 0.7515, 0.7505, 0.0833], ["Ge", 0.1306, 0.3759, 0.0405], ["Ge", 0.3766, 0.1181, 0.0426], ["Ge", 0.1347, 0.8777, 0.045], ["Ge", 0.3875, 0.6287, 0.0406], ["Ge", 0.6398, 0.379, 0.0474], ["Ge", 0.8848, 0.1261, 0.0408], ["Ge", 0.6435, 0.8841, 0.0345], ["Ge", 0.8763, 0.6295, 0.0372], ["Ge", 0.9924, 0.2669, 0.9951], ["Ge", 0.2712, 0.9756, 0.9969], ["Ge", 0.0045, 0.7735, 0.9986], ["Ge", 0.2874, 0.4742, 0.9984], ["Ge", 0.5121, 0.2526, 0.0084], ["Ge", 0.8025, 0.995, 0.9858], ["Ge", 0.4877, 0.7784, 0.9953], ["Ge", 0.7601, 0.4834, 0.9952], ["Y", 0.0278, 0.7436, 0.6321], ["O", 0.3381, 0.7934, 0.7017], ["Y", 0.3102, 0.9149, 0.7535], ["Al", 0.6938, 0.2927, 0.7473], ["Y", 0.1374, 0.555, 0.7768], ["O", 0.0863, 0.7088, 0.9594], ["Y", 0.4191, 0.4933, 0.744], ["O", 0.5247, 0.7714, 0.5257], ["O", 0.6945, 0.1689, 0.7156], ["O", 0.57, 0.5611, 0.7884], ["Al", 0.7424, 0.8694, 0.6351], ["Y", 0.5993, 0.987, 0.7133], ["Al", 0.9191, 0.4309, 0.7025], ["O", 0.8354, 0.56, 0.5405], ["Y", 0.8741, 0.1296, 0.6917], ["O", 0.2534, 0.0012, 0.6835], ["Al", 0.5584, 0.17, 0.916], ["O", 0.964, 0.6454, 0.7931], ["N", 0.3746, 0.8742, 0.9744], ["N", 0.6952, 0.5067, 0.9458], ["O", 0.7191, 0.2542, 0.8012], ["O", 0.135, 0.0398, 0.5493], ["O", 0.0658, 0.0875, 0.7137], ["O", 0.644, 0.8919, 0.5939], ["Y", 0.506, 0.0149, 0.8272], ["O", 0.1036, 0.9612, 0.867], ["O", 0.9516, 0.5316, 0.6565], ["O", 0.1873, 0.784, 0.7957], ["O", 0.6391, 0.1403, 0.4504], ["O", 0.2348, 0.5654, 0.7216], ["O", 0.8173, 0.0609, 0.9372], ["O", 0.5258, 0.0305, 0.898], ["O", 0.5932, 0.1339, 0.5788], ["O", 0.4443, 0.7277, 0.611], ["N", 0.7273, 0.0011, 0.8348], ["O", 0.546, 0.8138, 0.8555], ["Al", 0.3021, 0.3256, 0.6231], ["N", 0.7972, 0.4189, 0.7401], ["Al", 0.3011, 0.652, 0.6852], ["O", 0.792, 0.3313, 0.4676], ["O", 0.7947, 0.4838, 0.8315], ["N", 0.4845, 0.019, 0.6532], ["Y", 0.7636, 0.5941, 0.773], ["N", 0.4828, 0.0053, 0.4935], ["O", 0.4047, 0.3639, 0.9876], ["O", 0.1041, 0.4052, 0.819], ["O", 0.2024, 0.0443, 0.9526], ["Al", 0.0523, 0.4685, 0.6194], ["Y", 0.5059, 0.5448, 0.6222], ["O", 0.7447, 0.0218, 0.6466], ["Al", 0.2065, 0.8283, 0.8513], ["O", 0.9819, 0.5104, 0.8996], ["O", 0.4337, 0.1955, 0.8125], ["O", 0.2127, 0.1913, 0.8688], ["O", 0.4243, 0.431, 0.8586], ["Y", 0.4475, 0.6375, 0.8373], ["Al", 0.099, 0.9928, 0.6688], ["O", 0.2082, 0.219, 0.485], ["Al", 0.2455, 0.6443, 0.5849], ["O", 0.04, 0.0186, 0.4701], ["Y", 0.9852, 0.6653, 0.523], ["O", 0.8931, 0.2245, 0.8601], ["Y", 0.0577, 0.2007, 0.5908], ["Al", 0.8093, 0.928, 0.7927], ["O", 0.003, 0.478, 0.4886], ["O", 0.5414, 0.3359, 0.7532], ["Al", 0.6529, 0.645, 0.9201], ["Al", 0.4804, 0.0883, 0.5408], ["O", 0.7817, 0.9422, 0.7376], ["N", 0.0354, 0.2351, 0.9422], ["O", 0.5783, 0.5668, 0.8807], ["Y", 0.8767, 0.365, 0.5241], ["Y", 0.2816, 0.3362, 0.8263], ["Al", 0.2116, 0.0547, 0.8426], ["Al", 0.605, 0.0326, 0.6185], ["Y", 0.9275, 0.3365, 0.7983], ["O", 0.2937, 0.7198, 0.88], ["O", 0.7757, 0.7787, 0.8137], ["O", 0.2448, 0.7836, 0.5599], ["O", 0.0879, 0.5874, 0.5836], ["Al", 0.5612, 0.2877, 0.5765], ["O", 0.6384, 0.6373, 0.579], ["O", 0.1791, 0.0658, 0.7891], ["Y", 0.4218, 0.873, 0.9057], ["Al", 0.7417, 0.6853, 0.6767], ["O", 0.4963, 0.9206, 0.7676], ["O", 0.4269, 0.5593, 0.6805], ["O", 0.8343, 0.7024, 0.7199], ["Y", 0.2444, 0.2256, 0.9321], ["Y", 0.7919, 0.5166, 0.6049], ["O", 0.5978, 0.1952, 0.968], ["O", 0.9909, 0.2128, 0.5274], ["Al", 0.372, 0.1021, 0.6791], ["O", 0.4544, 0.3524, 0.6103], ["O", 0.5369, 0.7252, 0.9451], ["Y", 0.3441, 0.8771, 0.634], ["N", 0.3273, 0.9418, 0.8449], ["Al", 0.5562, 0.7727, 0.5783], ["O", 0.1039, 0.6595, 0.4584], ["Al", 0.0326, 0.782, 0.8052], ["Y", 0.32, 0.3661, 0.5289], ["Y", 0.8816, 0.3499, 0.9115], ["O", 0.3051, 0.2335, 0.666], ["O", 0.2356, 0.272, 0.5777], ["O", 0.9563, 0.3795, 0.5898], ["O", 0.2732, 0.4832, 0.9419], ["O", 0.3028, 0.3227, 0.7543], ["Y", 0.6093, 0.3964, 0.8316], ["O", 0.0046, 0.81, 0.5658], ["Y", 0.663, 0.6337, 0.5126], ["Al", 0.0948, 0.118, 0.5049], ["O", 0.9345, 0.1672, 0.7694], ["Al", 0.7563, 0.1617, 0.8454], ["O", 0.5454, 0.5198, 0.4802], ["O", 0.9353, 0.8997, 0.9726], ["O", 0.6809, 0.5553, 0.6586], ["O", 0.8139, 0.7365, 0.4847], ["Al", 0.039, 0.0552, 0.7668], ["N", 0.3126, 0.8334, 0.4731], ["O", 0.8299, 0.7406, 0.6325], ["O", 0.9997, 0.8702, 0.6859], ["O", 0.0602, 0.7368, 0.8591], ["O", 0.0392, 0.4246, 0.7381], ["O", 0.8724, 0.3711, 0.9814], ["O", 0.4278, 0.2561, 0.9152], ["O", 0.3321, 0.5245, 0.5695], ["O", 0.6577, 0.2437, 0.8806], ["Al", 0.9032, 0.8438, 0.7272], ["O", 0.3581, 0.3794, 0.4562], ["O", 0.7539, 0.7441, 0.8959], ["N", 0.9689, 0.9047, 0.7772], ["O", 0.1469, 0.9041, 0.623], ["Al", 0.4053, 0.8734, 0.5165], ["O", 0.0055, 0.0845, 0.6384], ["O", 0.4239, 0.1071, 0.7296], ["Al", 0.6979, 0.8429, 0.8566], ["Y", 0.145, 0.2901, 0.7055], ["O", 0.4648, 0.2479, 0.5342], ["O", 0.4067, 0.9642, 0.5648], ["Y", 0.4757, 0.4396, 0.9233], ["O", 0.6842, 0.3788, 0.5744], ["O", 0.1702, 0.3952, 0.6426], ["Al", 0.428, 0.2296, 0.7605], ["Y", 0.0086, 0.0392, 0.9207], ["O", 0.224, 0.6764, 0.6387], ["O", 0.3189, 0.5407, 0.7995], ["Y", 0.8875, 0.6324, 0.8614], ["Al", 0.1351, 0.8959, 0.5679], ["O", 0.9552, 0.2966, 0.6778], ["Y", 0.1461, 0.6116, 0.9103], ["O", 0.6567, 0.8142, 0.6766]]}, "structure_after_r2scan": {"lattice_angstrom": [[11.361, 0.0, 0.0], [0.0, 11.361, 0.0], [0.0, 0.0, 32.535]], "sites_fractional": [["Ge", 0.966, 0.9621, 0.4293], ["Ge", 0.2625, 0.2584, 0.4379], ["Ge", 0.0325, 0.5315, 0.4408], ["Ge", 0.2288, 0.7542, 0.4384], ["Ge", 0.5374, 0.0378, 0.4442], ["Ge", 0.7384, 0.251, 0.4303], ["Ge", 0.4709, 0.4735, 0.4389], ["Ge", 0.8131, 0.7979, 0.4371], ["Ge", 0.1285, 0.3797, 0.3957], ["Ge", 0.3841, 0.1202, 0.3966], ["Ge", 0.1207, 0.8745, 0.387], ["Ge", 0.3696, 0.6255, 0.3952], ["Ge", 0.6122, 0.3778, 0.3892], ["Ge", 0.8753, 0.126, 0.3904], ["Ge", 0.6329, 0.8808, 0.4009], ["Ge", 0.8789, 0.6273, 0.3959], ["Ge", 0.003, 0.2538, 0.3504], ["Ge", 0.2541, 0.0034, 0.3503], ["Ge", 0.9987, 0.7436, 0.3475], ["Ge", 0.2512, 0.5015, 0.3497], ["Ge", 0.4939, 0.2468, 0.3483], ["Ge", 0.747, 0.9986, 0.3497], ["Ge", 0.504, 0.7534, 0.3539], ["Ge", 0.7494, 0.504, 0.3509], ["Ge", 0.125, 0.125, 0.3055], ["Ge", 0.375, 0.375, 0.3055], ["Ge", 0.125, 0.625, 0.3055], ["Ge", 0.375, 0.875, 0.3055], ["Ge", 0.625, 0.125, 0.3055], ["Ge", 0.875, 0.375, 0.3055], ["Ge", 0.625, 0.625, 0.3055], ["Ge", 0.875, 0.875, 0.3055], ["Ge", 0.0, 0.0, 0.2619], ["Ge", 0.25, 0.25, 0.2619], ["Ge", 0.0, 0.5, 0.2619], ["Ge", 0.25, 0.75, 0.2619], ["Ge", 0.5, 0.0, 0.2619], ["Ge", 0.75, 0.25, 0.2619], ["Ge", 0.5, 0.5, 0.2619], ["Ge", 0.75, 0.75, 0.2619], ["Ge", 0.125, 0.375, 0.2182], ["Ge", 0.375, 0.125, 0.2182], ["Ge", 0.125, 0.875, 0.2182], ["Ge", 0.375, 0.625, 0.2182], ["Ge", 0.625, 0.375, 0.2182], ["Ge", 0.875, 0.125, 0.2182], ["Ge", 0.625, 0.875, 0.2182], ["Ge", 0.875, 0.625, 0.2182], ["Ge", 0.0, 0.25, 0.1746], ["Ge", 0.25, 0.0, 0.1746], ["Ge", 0.0, 0.75, 0.1746], ["Ge", 0.25, 0.5, 0.1746], ["Ge", 0.5, 0.25, 0.1746], ["Ge", 0.75, 0.0, 0.1746], ["Ge", 0.5, 0.75, 0.1746], ["Ge", 0.75, 0.5, 0.1746], ["Ge", 0.125, 0.125, 0.1309], ["Ge", 0.375, 0.375, 0.1309], ["Ge", 0.125, 0.625, 0.1309], ["Ge", 0.375, 0.875, 0.1309], ["Ge", 0.625, 0.125, 0.1309], ["Ge", 0.875, 0.375, 0.1309], ["Ge", 0.625, 0.625, 0.1309], ["Ge", 0.875, 0.875, 0.1309], ["Ge", 0.0023, 0.0007, 0.0879], ["Ge", 0.25, 0.2473, 0.0871], ["Ge", 0.0004, 0.5002, 0.0859], ["Ge", 0.2517, 0.7473, 0.0876], ["Ge", 0.5071, 0.9961, 0.0855], ["Ge", 0.7563, 0.2438, 0.0884], ["Ge", 0.5004, 0.5012, 0.0885], ["Ge", 0.7499, 0.7496, 0.0854], ["Ge", 0.1222, 0.3676, 0.0418], ["Ge", 0.3726, 0.1175, 0.0444], ["Ge", 0.1279, 0.8758, 0.0464], ["Ge", 0.3785, 0.6254, 0.043], ["Ge", 0.6336, 0.3768, 0.0499], ["Ge", 0.8785, 0.1197, 0.0425], ["Ge", 0.636, 0.8775, 0.0369], ["Ge", 0.8715, 0.6216, 0.0417], ["Ge", 0.9778, 0.2611, 0.9973], ["Ge", 0.2666, 0.974, 0.0007], ["Ge", 0.9972, 0.7598, 0.0044], ["Ge", 0.2771, 0.4714, 0.0022], ["Ge", 0.504, 0.2553, 0.0109], ["Ge", 0.797, 0.9774, 0.9916], ["Ge", 0.4785, 0.7715, 0.9998], ["Ge", 0.7509, 0.483, 0.9992], ["Y", 0.9974, 0.7315, 0.635], ["O", 0.309, 0.7639, 0.7081], ["Y", 0.2815, 0.8955, 0.7583], ["Al", 0.667, 0.2839, 0.7516], ["Y", 0.1124, 0.547, 0.7808], ["O", 0.0822, 0.6921, 0.9667], ["Y", 0.3946, 0.4822, 0.7472], ["O", 0.511, 0.7684, 0.5239], ["O", 0.669, 0.1599, 0.7203], ["O", 0.5448, 0.5539, 0.793], ["Al", 0.7018, 0.8539, 0.6382], ["Y", 0.5705, 0.9793, 0.7168], ["Al", 0.8841, 0.4207, 0.7073], ["O", 0.8222, 0.554, 0.543], ["Y", 0.8397, 0.1127, 0.6909], ["O", 0.2211, 0.9787, 0.6941], ["Al", 0.5283, 0.1642, 0.9185], ["O", 0.9377, 0.636, 0.7982], ["N", 0.3685, 0.8698, 0.9801], ["N", 0.6927, 0.5016, 0.9483], ["O", 0.7, 0.2456, 0.8053], ["O", 0.1108, 0.0303, 0.5533], ["O", 0.0255, 0.0764, 0.7175], ["O", 0.5986, 0.875, 0.5986], ["Y", 0.4771, 0.0026, 0.8313], ["O", 0.0744, 0.9536, 0.8661], ["O", 0.9157, 0.516, 0.6611], ["O", 0.1614, 0.77, 0.8001], ["O", 0.6463, 0.1476, 0.4539], ["O", 0.2068, 0.5373, 0.7248], ["O", 0.7978, 0.0406, 0.9429], ["O", 0.4987, 0.0228, 0.9025], ["O", 0.5599, 0.1263, 0.5846], ["O", 0.3921, 0.7095, 0.6049], ["N", 0.7045, 0.9919, 0.8395], ["O", 0.521, 0.8046, 0.8602], ["Al", 0.2597, 0.3097, 0.6286], ["N", 0.7646, 0.4132, 0.7458], ["Al", 0.2686, 0.6249, 0.6882], ["O", 0.7988, 0.3402, 0.4673], ["O", 0.7709, 0.4736, 0.8383], ["N", 0.4449, 0.0022, 0.6577], ["Y", 0.7369, 0.5889, 0.7779], ["N", 0.4865, 0.0144, 0.4937], ["O", 0.4077, 0.379, 0.9942], ["O", 0.0791, 0.4039, 0.8252], ["O", 0.2039, 0.0408, 0.9567], ["Al", 0.0177, 0.455, 0.6238], ["Y", 0.4826, 0.5222, 0.6235], ["O", 0.7028, 0.0065, 0.65], ["Al", 0.1802, 0.8179, 0.8558], ["O", 0.9578, 0.5078, 0.9054], ["O", 0.399, 0.1791, 0.8169], ["O", 0.1773, 0.179, 0.8694], ["O", 0.4005, 0.421, 0.8618], ["Y", 0.4221, 0.6264, 0.8417], ["Al", 0.0697, 0.9796, 0.6735], ["O", 0.2, 0.2094, 0.4858], ["Al", 0.2382, 0.6418, 0.5889], ["O", 0.0369, 0.0035, 0.4738], ["Y", 0.9863, 0.6676, 0.5309], ["O", 0.8606, 0.2053, 0.8713], ["Y", 0.0256, 0.1832, 0.5924], ["Al", 0.7832, 0.9195, 0.796], ["O", 0.0197, 0.483, 0.4926], ["O", 0.5147, 0.3245, 0.7613], ["Al", 0.6341, 0.636, 0.9236], ["Al", 0.4586, 0.0872, 0.542], ["O", 0.7562, 0.9355, 0.7407], ["N", 0.0106, 0.2327, 0.9441], ["O", 0.5544, 0.5569, 0.8857], ["Y", 0.8891, 0.3722, 0.5227], ["Y", 0.2551, 0.3292, 0.8296], ["Al", 0.1884, 0.0425, 0.8432], ["Al", 0.5618, 0.0162, 0.6213], ["Y", 0.9028, 0.3355, 0.8019], ["O", 0.2698, 0.7101, 0.8845], ["O", 0.7477, 0.7711, 0.817], ["O", 0.182, 0.7561, 0.5575], ["O", 0.0484, 0.5758, 0.5901], ["Al", 0.5183, 0.2774, 0.5858], ["O", 0.6086, 0.6317, 0.5806], ["O", 0.1619, 0.0434, 0.7891], ["Y", 0.3976, 0.863, 0.9105], ["Al", 0.7114, 0.6744, 0.681], ["O", 0.4686, 0.9116, 0.7711], ["O", 0.3987, 0.5418, 0.682], ["O", 0.8036, 0.6938, 0.7244], ["Y", 0.2138, 0.2132, 0.9326], ["Y", 0.7618, 0.5088, 0.6073], ["O", 0.5825, 0.2079, 0.9675], ["O", 0.9839, 0.2089, 0.5266], ["Al", 0.3338, 0.0863, 0.6843], ["O", 0.4114, 0.3341, 0.6204], ["O", 0.5206, 0.7127, 0.9503], ["Y", 0.3156, 0.8521, 0.6469], ["N", 0.3019, 0.9298, 0.8503], ["Al", 0.5161, 0.7587, 0.5773], ["O", 0.1059, 0.6649, 0.4589], ["Al", 0.0068, 0.7731, 0.8095], ["Y", 0.2833, 0.3581, 0.5323], ["Y", 0.8491, 0.358, 0.9173], ["O", 0.2507, 0.2052, 0.6683], ["O", 0.197, 0.2662, 0.5815], ["O", 0.9249, 0.3623, 0.5932], ["O", 0.2574, 0.4758, 0.9464], ["O", 0.275, 0.3113, 0.7589], ["Y", 0.5848, 0.3891, 0.834], ["O", 0.9661, 0.8128, 0.5737], ["Y", 0.6598, 0.6383, 0.5147], ["Al", 0.0875, 0.1092, 0.5072], ["O", 0.9302, 0.1602, 0.7848], ["Al", 0.726, 0.1531, 0.849], ["O", 0.5507, 0.5221, 0.4802], ["O", 0.9081, 0.8689, 0.9796], ["O", 0.6515, 0.5464, 0.6617], ["O", 0.8138, 0.7382, 0.4876], ["Al", 0.0158, 0.042, 0.7709], ["N", 0.3091, 0.8361, 0.4715], ["O", 0.7978, 0.7318, 0.6373], ["O", 0.9747, 0.8554, 0.6899], ["O", 0.0367, 0.7286, 0.864], ["O", 0.0038, 0.4159, 0.7441], ["O", 0.8598, 0.3678, 0.9872], ["O", 0.397, 0.2483, 0.921], ["O", 0.3016, 0.5096, 0.5721], ["O", 0.6228, 0.2361, 0.8819], ["Al", 0.876, 0.8335, 0.7307], ["O", 0.3544, 0.3771, 0.4608], ["O", 0.731, 0.7372, 0.8991], ["N", 0.9419, 0.8931, 0.7807], ["O", 0.129, 0.8938, 0.6276], ["Al", 0.4088, 0.882, 0.5116], ["O", 0.9764, 0.0682, 0.6412], ["O", 0.4019, 0.1026, 0.7318], ["Al", 0.6725, 0.8341, 0.8603], ["Y", 0.1074, 0.2796, 0.7107], ["O", 0.4317, 0.2445, 0.5408], ["O", 0.3847, 0.9573, 0.5603], ["Y", 0.4541, 0.4297, 0.9264], ["O", 0.6249, 0.3854, 0.5897], ["O", 0.1353, 0.3867, 0.649], ["Al", 0.3992, 0.2179, 0.7652], ["Y", 0.9575, 0.068, 0.9062], ["O", 0.1956, 0.6642, 0.6426], ["O", 0.295, 0.532, 0.8027], ["Y", 0.8651, 0.6265, 0.8657], ["Al", 0.106, 0.8873, 0.5728], ["O", 0.9192, 0.2833, 0.6849], ["Y", 0.1258, 0.6005, 0.9144], ["O", 0.6207, 0.8001, 0.6811]]}, "definitions": "The barrier for holes is the channel's valence edge less the insulator's, and that for electrons is the insulator's conduction edge less the channel's. By our own rule, the glass's valence edge passes over one filled level for every 20 anions, which in oxides usually puts it 0.2 to 0.7 eV under the highest, and with nitrogen can put it further. Its conduction edge passes over up to as many empty levels that are spread over fewer than ten atoms.", "run_times": ["r²SCAN and HSE06 on the channel's crystal in our DFT code (8 atoms): 44 s on 16 vCPUs (Intel Xeon).", "melt, quench and vibrations of the glass with PET-MAD, 6 runs (112 atoms): 2,210 to 2,856 s each on 4 vCPUs (AMD EPYC).", "r²SCAN relaxation of the glass in our DFT code, 6 runs (112 atoms): 178 to 834 s each on 16 vCPUs (AMD EPYC, Intel Xeon).", "levels of the glass in our DFT code, once with HSE06 and twice with dielectric-dependent PBE0, 6 runs (112 atoms): 197 to 397 s each on 16 vCPUs (AMD EPYC, Intel Xeon).", "melt and quench of the insulator on the channel with PET-MAD, 10 runs (239 atoms): 533 to 1,146 s each on 16 vCPUs (AMD EPYC, Intel Xeon).", "r²SCAN relaxation of the stack in our DFT code, 10 runs (239 atoms): 267 to 587 s each on 16 vCPUs (AMD EPYC, Intel Xeon)."]}